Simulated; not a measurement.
{"formula": "AgCuF3", "space_group": "P2_1/c", "property": "refractive index and optical absorption", "method": {"name": "r²SCAN by independent particles, moved to HSE06's gap, without excitons, local fields, phonons or spin–orbit coupling", "program": "dft", "known_error": "We have no test on magnets, and in our tests on 54 other crystals with direct gaps over 1.2 eV, it missed the refractive index measured below the gap by 3% on average."}, "notes": ["The onsets share the error of HSE06's gap. In our tests on 44 magnetic insulators of 3d metals, HSE06 missed the measured gap, mostly an edge of absorption, by 0.7 eV on average, and was usually too wide.", "Coordinates of k are in the reciprocal axes of the conventional cell.", "The remaining notes are on the crystal's structure and ground state.", "r²SCAN can choose the wrong magnetic order, or give one to a crystal that really has none."], "caution": "Some of these results are doubtful; see the notes after them.", "values": {"refractive_index_at_long_wavelengths": 1.75, "electronic_permittivity": 3.05, "refractive_index_at_589_nm": 1.8, "refractive_index_at_589_nm_by_polarisation": {"along b": 1.76, "at 30° from a": 1.78, "at 54° from c": 1.85}, "birefringence_at_long_wavelengths": 0.073, "birefringence_at_589_nm": 0.098, "abbe_number": 16, "onset_of_direct_absorption_at_1_per_μm_eV": 3.33, "onset_above_band_gap_eV": 0.02, "onset_of_direct_absorption_at_10_per_μm_eV": 3.45, "direct_absorption_at_589_nm_per_μm": 0, "efficiency_of_an_ideal_solar_cell_0.5_μm_thick_by_direct_absorption_percent": 2.1}, "structure": {"cell": {"a": 7.039, "b": 5.565, "c": 7.062, "beta": 113.72}, "sites": [["Ag", "4e", 0.094, 0.2158, 0.103], ["Cu", "4e", 0.4105, 0.7464, 0.8859], ["F", "4e", 0.1386, 0.642, 0.2381], ["F", "4e", 0.3195, 0.123, 0.4612], ["F", "4e", 0.4125, 0.5986, 0.6356]], "relaxed_in": "r²SCAN", "starting_structure": "a calculated one from the Alexandria database"}, "ground_state": {"method": "r²SCAN", "program": "dft", "energy_above_hull_meV_per_atom": 1, "magnetic_order": "antiferromagnetic"}, "notes_on_the_results": {"notes": ["Every transition is moved up by 1.91 eV, which makes the least direct gap 3.33 eV, as in HSE06. That is also its band gap, to within 0.02 eV.", "The transition across r²SCAN's least direct gap, at a point near k = (0.2, 0.01, 0.33), is weak: its Kane energy 2|p|²/m is 0.02 eV, as a mean over polarisations. No transition at that point up to 3.0 eV higher has a mean Kane energy of 1 eV.", "The polarisations' onsets lie close together: their spread, from where one reaches 1 per μm to where all do, is 0.06 eV.", "Up to 10 eV, the mean ε₂, smoothed by 0.1 eV, has peaks of 1.8 at 3.9 eV, 1.3 at 5.0 eV and 2.2 at 7.6 eV.", "The shift exceeds the gap that it corrects, so the strength of the absorption near the edge is uncertain. Where that absorption is strong, the index is uncertain too, even at long wavelengths. In a magnet one shift for all transitions is crude, and those within an ion's own shell, which colour many such crystals, are missing.", "The remaining notes are on the crystal's structure and ground state.", "Without a U, the gap in r²SCAN of a compound with moments on an open d shell can be several times too narrow."]}, "run_times": {"this_property": ["HSE06 single point with band energies (20 atoms, 30 k-points, bands at 8 k-points, spin-polarised): 85 s on 16 vCPUs (AMD EPYC).", "r²SCAN single point with independent-particle optics (20 atoms, 160 k-points, 80-point k-mesh for the optics, 175 bands, k·p interpolation between the k-points, spin-polarised): 76 s on 16 vCPUs (AMD EPYC).", "r²SCAN single point with independent-particle optics (20 atoms, 160 k-points, 1 k-point for the optics, 26 empty bands, spin-polarised): 58 s on 16 vCPUs (AMD EPYC).", "Together these used 58 vCPU-minutes."]}}